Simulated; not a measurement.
{"formula": "Zr4Zn3", "space_group": "I4/mmm", "property": "Bader charges", "method": {"name": "r²SCAN, with Bader's analysis of the density", "program": "our DFT code", "known_error": "In our tests on over 100 crystals, our DFT code's and VASP's mean charges of an element differed by 0.01 e in the median, and by about 0.3 e at most, in perchlorates, where our DFT code's match a calculation with all the electrons."}, "notes": ["Sites are numbered by element in the order of the structure's list, and are given only where an element's atoms differ by 0.05 e or more.", "A Bader charge is not an oxidation state: in a salt it's usually smaller, and in an alloy it also counts how the atoms share the space.", "Our own script averages the atoms' charges, and gives any maximum of the density on a bond between two like atoms of a non-metal or metalloid to those atoms.", "Electrons between the atoms, as in an electride, count as an atom's unless the density has a maximum there."], "caution": "The crystal's structure or ground state is in some doubt; see the notes after the results.", "structure": {"cell": {"a": 3.13, "c": 27.667}, "sites": [["Zr", "4e", 0, 0, 0.1523], ["Zr", "4e", 0, 0, 0.4308], ["Zn", "2a", 0, 0, 0], ["Zn", "4e", 0, 0, 0.2754]], "relaxed_in": "r²SCAN", "starting_structure": "a calculated one from the Alexandria database"}, "values": {"mean_charges_e": {"Zr": 0.56, "Zn": -0.75}, "charges_of_unlike_sites_e": {"Zr1": 0.46, "Zr2": 0.67, "Zn1": -1.15, "Zn2": -0.55}, "mean_basin_volumes_Å3": {"Zr": 19.7, "Zn": 18.9}}, "ground_state": {"method": "r²SCAN", "program": "our DFT code", "energy_above_hull_meV_per_atom": 97, "magnetic_order": "ferromagnetic", "kind_of_order_is_decided_in_this_method": false}, "notes_on_the_results": {"notes": ["The remaining notes are on the crystal's structure and ground state.", "Another structure of this formula, one from Alexandria in space group P6/mmm, lies 78 meV per atom below the crystal.", "The magnetic order is undecided, since the lowest states are too close to rank with confidence. DFT often gives a metal weak moments that the real one lacks, so this one's may not be real."]}, "run_times": {"this_property": ["Our DFT code, r²SCAN single point with Bader charges (7 atoms, 648 k-points, spin-polarised): 81 s on 4 vCPUs (Intel Xeon)."]}}